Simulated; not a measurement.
{"formula": "V3Zn3Al", "space_group": "P6_3/m", "property": "magnetic ordering temperature, exchange couplings and magnons", "method": {"name": "r²SCAN linear response, with a classical Monte Carlo", "program": "The DFT code and UppASD 6.0.2"}, "notes": ["The spins are turned slightly, with all the electrons free to relax, and the energy is mapped on E = −Σ J e·e over pairs of unit vectors, so a positive J favours parallel spins.", "The model leaves out anisotropy, which can hold a collinear order against a small gain.", "The Curie–Weiss temperature is much rougher than an ordering temperature, and can have the wrong sign where couplings compete.", "A coupling's neighbours are the number of such pairs that an atom of its first site has, on average.", "The remaining notes are on the crystal's structure and ground state.", "r²SCAN can give a metal moments that are too large, or that the real one lacks, and can choose the wrong order.", "r²SCAN's large moments on V made several metals' volumes over 5% too large in our tests."], "caution": "Some of these results are doubtful; see the notes after them.", "structure": {"cell": {"a": 7.208, "c": 4.372}, "sites": [["V", "6h", 0.4735, 0.0996, 0.25], ["Zn", "6h", 0.047, 0.8096, 0.25], ["Al", "2c", "1/3", "2/3", 0.25]], "relaxed_in": "r²SCAN", "starting_structure": "a calculated one from the Alexandria database"}, "values": {"neel_temperature_K": null, "mean_field_temperature_K": null, "curie_weiss_temperature_K": -599, "model_keeps_the_order": false, "magnon_bandwidth_meV": null, "mean_spins_with_what_they_induce_μB": {"V": 1.47}, "chief_couplings": [{"pair": "V–V", "distance_Å": 2.7, "neighbours": 1.33, "spins": "half opposed", "J_meV": -24.0}, {"pair": "V–V", "distance_Å": 2.7, "neighbours": 0.667, "spins": "opposed", "J_meV": -8.1}, {"pair": "V–V", "distance_Å": 2.74, "neighbours": 1.33, "spins": "opposed", "J_meV": -77.9}, {"pair": "V–V", "distance_Å": 2.74, "neighbours": 0.667, "spins": "opposed", "J_meV": 0.4}, {"pair": "V–V", "distance_Å": 3.81, "neighbours": 1.33, "spins": "opposed", "J_meV": -10.2}, {"pair": "V–V", "distance_Å": 3.81, "neighbours": 1.33, "spins": "parallel", "J_meV": -6.1}, {"pair": "V–V", "distance_Å": 3.81, "neighbours": 1.33, "spins": "parallel", "J_meV": 2.3}, {"pair": "V–V", "distance_Å": 4.37, "neighbours": 0.667, "spins": "parallel", "J_meV": 25.7}, {"pair": "V–V", "distance_Å": 4.37, "neighbours": 1.33, "spins": "parallel", "J_meV": 4.2}, {"pair": "V–V", "distance_Å": 4.73, "neighbours": 1.33, "spins": "parallel", "J_meV": 14.4}, {"pair": "V–V", "distance_Å": 4.73, "neighbours": 2.67, "spins": "half opposed", "J_meV": 4.2}, {"pair": "V–V", "distance_Å": 5.14, "neighbours": 4, "spins": "67% opposed", "J_meV": {"from": -7.9, "to": -4.3}}, {"pair": "V–V", "distance_Å": 5.4, "neighbours": 0.667, "spins": "opposed", "J_meV": -15.5}, {"pair": "V–V", "distance_Å": 5.4, "neighbours": 1.33, "spins": "half opposed", "J_meV": -10.8}]}, "ground_state": {"method": "r²SCAN", "program": "dft", "energy_above_hull_meV_per_atom": null, "magnetic_order": "antiferromagnetic"}, "notes_on_the_results": {"notes": ["The state that began with all its spins parallel has moments of quite other sizes, and lies 35 meV per spin above this order in r²SCAN, which is far less than in the model. So its spins don't follow the model, and none of these values can be relied on.", "In this calculation it is a metal.", "All of one atom's couplings add up to: V +159 meV. In such a sum each counts as positive where it favours this order. The model fades them out between 12 and 24 Å, and each sum is of the faded ones, though the chief couplings are given whole. Pairs that the crystal's symmetry relates have different couplings in this order, which no Heisenberg model on a rigid lattice would give. One cause may be that the order strains the cell, so that the pairs' lengths differ from those listed by up to 0.12 Å. The couplings are therefore averaged, and then add up to: V +146 meV. In the model, parallel spins lie 151 meV per spin above this order, with the structure held.", "Cooled in UppASD, the model ends in a spiral or canted state, 18 meV per spin below this order. That gain is 19.9% of the cooled state's energy. In that state the V–V pairs at 2.70 Å that are parallel in this order have a mean cosine of −0.52, and the V–V pairs at 4.73 Å that are opposed in this order have a mean cosine of +0.70. That is for the averaged couplings. With those that were calculated, a small turn lowers this order's energy markedly, so a canted state or another order may lie lower.", "In a classical Monte Carlo (UppASD) the cooled state orders at 385 K, against 712 K in mean field. Since that state isn't the collinear order that was calculated, neither of its temperatures is given as a value. Couplings from small turns may not hold so far from the calculated order, so they suggest only that turning some spins would lower it.", "The response is on a k-mesh of 480 points, with a smearing of 0.1 eV.", "A metal's distant couplings converge slowly. In our test on 142 metals of up to 16 atoms, by the force theorem, a k-mesh 1.5 times as fine, with the couplings faded out by 36 Å, changed the mean-field temperature by a median 1%. It changed those stiffnesses and magnon speeds that we would give as values by a median 3%, and one in ten by over 14%, and it reversed the order's stability against small turns in 9 of the metals.", "The remaining notes are on the crystal's structure and ground state.", "The energy above the hull isn't given, since it didn't pass our checks.", "In its magnetic order, a distortion strains the crystal by up to 1.0% and shifts atoms by up to 0.09 Å, which is averaged out in the structure that is given."]}, "run_times": {"this_property": ["r²SCAN single point (14 atoms, 80 k-points, spin-polarised, light settings): 38 s on 4 vCPUs (Intel Xeon).", "r²SCAN single point with exchange couplings (14 atoms, 480 k-points, spin-polarised): 47 min on 16 vCPUs (Intel Xeon).", "UppASD, classical Heisenberg Monte Carlo temperature scan with the model's ground state (6 spins and 5,322 couplings per cell, supercells of some thousands of spins): 12 min on 4 vCPUs (AMD EPYC).", "Together these used 13 vCPU-hours."]}}